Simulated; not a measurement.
{"formula": "Li8Nb2O9", "space_group": "P-1", "property": "effective masses", "method": {"name": "r²SCAN without spin–orbit coupling or phonons, as the bare bands' conductivity masses, averaged over each edge's carriers at 300 K", "program": "The DFT code and BoltzTraP2 26.3.1", "known_error": "We have no test on bands as narrow as its holes', whose masses depend strongly on the functional, and whose real carriers often hop as small polarons, while in our tests the electrons' masses of 12 semiconductors were 8% off HSE06's."}, "notes": ["A carrier's mass is the harmonic mean over directions.", "The distance to the next band is the least at one k-point, among the states within 0.1 eV of the edge.", "Coordinates of k are in the reciprocal axes of the conventional cell.", "The remaining notes are on the crystal's structure and ground state.", "In a wide-gap oxide of Ti, V, Nb, Ta, Mo or W, the gap in r²SCAN is typically 0 to 15% below the measured edge of absorption, by our tests."], "structure": {"cell": {"a": 5.845, "b": 8.763, "c": 15.144, "alpha": 87.15, "beta": 79.16, "gamma": 70.65}, "sites": [["Li", "2i", 0.0216, 0.1257, 0.0429], ["Li", "2i", 0.0672, 0.6216, 0.462], ["Li", "2i", 0.0913, 0.8776, 0.7368], ["Li", "2i", 0.0957, 0.4083, 0.1429], ["Li", "2i", 0.1705, 0.6239, 0.2383], ["Li", "2i", 0.1751, 0.8702, 0.5372], ["Li", "2i", 0.2056, 0.3732, 0.9605], ["Li", "2i", 0.2445, 0.909, 0.3459], ["Li", "2i", 0.2856, 0.6274, 0.0498], ["Li", "2i", 0.2897, 0.3758, 0.7625], ["Li", "2i", 0.3297, 0.1289, 0.4456], ["Li", "2i", 0.3684, 0.8394, 0.1599], ["Li", "2i", 0.416, 0.3789, 0.5235], ["Li", "2i", 0.4395, 0.8771, 0.9781], ["Li", "2i", 0.4496, 0.1246, 0.261], ["Li", "2i", 0.4741, 0.6589, 0.6483], ["Nb", "2i", 0.0065, 0.3735, 0.3498], ["Nb", "2i", 0.1413, 0.1245, 0.8565], ["Nb", "2i", 0.2426, 0.1274, 0.6385], ["Nb", "2i", 0.3924, 0.6237, 0.8553], ["O", "2i", 0.0229, 0.3555, 0.8567], ["O", "2i", 0.0367, 0.1369, 0.5546], ["O", "2i", 0.0422, 0.8739, 0.2523], ["O", "2i", 0.1005, 0.6342, 0.9404], ["O", "2i", 0.1034, 0.3764, 0.6574], ["O", "2i", 0.1302, 0.1431, 0.3436], ["O", "2i", 0.1462, 0.8877, 0.0629], ["O", "2i", 0.193, 0.6235, 0.7494], ["O", "2i", 0.2053, 0.3842, 0.4365], ["O", "2i", 0.2638, 0.8731, 0.8429], ["O", "2i", 0.2775, 0.6142, 0.5593], ["O", "2i", 0.3094, 0.3725, 0.2471], ["O", "2i", 0.3401, 0.113, 0.9437], ["O", "2i", 0.359, 0.8961, 0.643], ["O", "2i", 0.4217, 0.364, 0.0563], ["O", "2i", 0.4238, 0.1251, 0.7506], ["O", "2i", 0.4747, 0.8575, 0.441], ["O", "2i", 0.4882, 0.6059, 0.1558]], "relaxed_in": "r²SCAN", "starting_structure": "a calculated one from the Materials Project"}, "values": {"electron_mass_mₑ": 1.7, "electron_masses_by_direction_mₑ": {"along a": 0.68, "at 13° from the normal to the ab plane": 3.9, "at 13° from the normal to the ac plane": 35}, "electron_density_of_states_mass_mₑ": 3.1, "effective_density_of_conduction_states_at_300_K_per_cm3": 1.4e+20, "conduction_bottom_at": "Γ", "distance_to_the_next_conduction_band_eV": 0.02, "hole_mass_mₑ": 8.1, "hole_masses_by_direction_mₑ": {"at 4° from the normal to the ac plane": 4.7, "at 4° from a": 8.0, "normal to the ab plane": 31}, "hole_density_of_states_mass_mₑ": 11, "effective_density_of_valence_states_at_300_K_per_cm3": 8.6e+20, "valence_top_at": "zone-boundary point k = (0, 0.5, −0.5)", "distance_to_the_next_valence_band_eV": 0.0}, "ground_state": {"method": "r²SCAN", "program": "dft", "energy_above_hull_meV_per_atom": 0, "magnetic_order": "none"}, "notes_on_the_results": {"notes": ["Two bands meet at the valence top."]}, "run_times": {"this_property": ["r²SCAN single point with band energies, 5 runs (76 atoms, 16 k-points): from 40 s (bands at 42 k-points) to 3.7 min (bands at 320 k-points) on 16 vCPUs (AMD EPYC), summing to 13 min.", "BoltzTraP2, band interpolation and Boltzmann transport (76 atoms, 25 bands, 553 irreducible k-points): 6 s on 4 vCPUs (Intel Xeon).", "Together these used 3.5 vCPU-hours."]}}